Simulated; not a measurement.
{"formula": "AgScP2S6", "space_group": "P-31c", "property": "point defect", "of": {"defect": "interstitial H"}, "method": {"name": "r²SCAN+rVV10 supercell at one k-point, searched from several starting structures in PBEsol, corrected for its size, and set against HSE06's band edges", "program": "VASP 6.6.1, with our DFT code for the band edges and the permittivity, and pydefect 0.10.1 for the correction", "known_error": "Hydrogen's levels were 0.07 eV from measured ones on average in eight semiconductors; formation energies were 0.5 eV off for Schottky and Frenkel pairs, nearly all in halides, and a like calculation of neutral oxygen vacancies was 0.8 eV off."}, "notes": ["Charges from +1 to −1 were calculated, in a supercell of 60 atoms whose images lie 10.7 Å apart. There, at one mean-value k-point, away from Γ, VASP relaxed 13 defect structures with PBEsol, and then, with r²SCAN+rVV10, the best at each charge that the defect held. A relaxation stops, often at its first step in the second functional, once it is predicted to gain under 4 meV more in the first or 8 meV in the second, and that gain is counted. One that runs out of steps may have up to 50 meV left. The size correction (after Kumagai and Oba) uses a static permittivity of 5.4 to 12.4 by axis.", "H₂ is taken as no richer than at 1000 K and 1 bar, and all else is at 0 K. Steam and hydrogen's other gaseous compounds are counted only as solids at 0 K, so in a crystal that hydrogen reduces easily the true formation energy is higher.", "Only its likeliest places were calculated, so a lower one may have been missed. Only the nearest neighbours are listed, so longer bonds may be left out. HSE06 often makes so wide a gap too narrow, by a few tenths of an eV or, in the widest, by over 2 eV, so levels may lie further from one edge or both than is given, and one just inside the true gap may be missed. The edges' error also passes into the formation energies of charged states, and of those with a shallow or localised carrier.", "The remaining notes are on the crystal's structure and ground state.", "r²SCAN+rVV10 puts Cu's and Ag's filled d levels too high, so such a compound's gap is typically 0.6 to 1.1 eV too narrow, and can close."], "caution": "Some of these results are doubtful; see the notes after them.", "values": {"host_band_gap_eV": 2.96, "stable_charges": [1, -1], "transition_levels": [{"charges": "+1/-1", "above_valence_band_eV": 1.58, "below_conduction_band_eV": 1.38}], "formation_energy_with_fermi_level_at_valence_band_top_eV": {"+1": 0.07, "-1": 3.24}, "formation_energy_with_fermi_level_in_mid_gap_eV": 1.55, "growth_for_these_energies": {"favours_the_defect": "most", "chemical_potentials_from_elements_at_0_K_eV": {"H": -0.71}, "in_equilibrium_with": ["H₂ gas at 1000 K and 1 bar"]}}, "structure": {"cell": {"a": 6.163, "c": 12.914}, "sites": [["Ag", "2c", "1/3", "2/3", 0.25], ["Sc", "2a", 0, 0, 0.25], ["P", "4f", "1/3", "2/3", 0.6644], ["S", "12i", 0.0303, 0.3383, 0.6209]], "relaxed_in": "r²SCAN+rVV10", "starting_structure": "a measured one from the Crystallography Open Database"}, "ground_state": {"method": "r²SCAN+rVV10", "program": "our DFT code", "energy_above_hull_meV_per_atom": 0, "magnetic_order": "none"}, "notes_on_the_results": {"notes": ["Aligned by the mean electrostatic potential, HSE06's valence-band top lies 0.46 eV below r²SCAN+rVV10's, and its conduction-band bottom 0.35 eV above r²SCAN+rVV10's, whose gap is 2.16 eV with the supercell's settings. Unless it is said below, a deep level stays put while those edges move, so its depth changes by that edge's shift.", "The level (+1/−1) takes more than one electron at once (negative U), and there the charge 0 lies 0.53 eV higher with its electron self-trapped (and its self-interaction taken out).", "At a charge of +1, it has 1 S at 1.38 Å. At a charge of −1, it has 1 P at 1.41 Å.", "These further numbers aren't settled. The distortion that traps the electron costs 0.88 eV, so that its light would peak at 1.23 eV.", "With the Fermi level at the valence-band top, the formation energy is 2.18 eV at a charge of 0. By these runs that charge is never stable."]}, "run_times": {"this_property": ["Our DFT code, r²SCAN single point, 2 runs (20 atoms): 9 s (32 k-points) and 14 s (108 k-points) on 4 vCPUs (AMD EPYC).", "Our DFT code, r²SCAN single point with band energies, 3 runs (20 atoms, 32 k-points): from 7 s (bands at 31 k-points) to 9 s (bands at 26 k-points) on 16 vCPUs (AMD EPYC), summing to 24 s.", "Our DFT code, r²SCAN single point with band energies (20 atoms, 75 k-points, bands at 4 k-points): 10 s on 4 vCPUs (AMD EPYC).", "Our DFT code, HSE06 single point with band energies (20 atoms, 32 k-points, bands at 4 k-points): 1.7 min on 16 vCPUs (AMD EPYC).", "Our DFT code, r²SCAN DFPT Γ-point phonons, permittivity and Born charges with their ground state (20 atoms, 48 k-points, further k-points of its own for the field's response): 64 s on 16 vCPUs (AMD EPYC).", "pydefect, finite-size charge corrections, 32 runs: 2 to 4 s each on 4 vCPUs (AMD EPYC), summing to 89 s.", "Its runs, timed or not, include those on the perfect crystal, and any on an element, but not those behind its hull of competing phases."]}}